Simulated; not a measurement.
{"formula": "BiGaHfO5", "space_group": "C2/c", "property": "large polarons", "method": {"name": "r²SCAN, by Fröhlich's model and Feynman's solution of it, from the band masses, the Born charges and the vibrations at Γ", "program": "dft", "known_error": "In our tests on six simple semiconductors and halides, the electrons' coupling lay within 20% of the value that follows from measurements in five (listed by Devreese, arXiv:cond-mat/0004497) and was half of it in CuCl (whose measured phonon we took from memory), and holes, edges of d or f bands and compounds of Pb, Bi or Po weren't tested."}, "notes": ["The values leave out spin–orbit coupling.", "The remaining notes are on the crystal's structure and ground state.", "With spin–orbit coupling a gap in r²SCAN is usually too narrow, so it needn't be nearer the real one than the gap without."], "caution": "Some of these results are doubtful; see the notes after them.", "structure": {"cell": {"a": 6.813, "b": 9.294, "c": 7.462, "beta": 113.07}, "sites": [["Bi", "4e", 0, 0.3276, 0.25], ["Ga", "4e", 0, 0.678, 0.25], ["Hf", "4a", 0, 0, 0], ["O", "4e", 0, 0.0882, 0.25], ["O", "8f", 0.1156, 0.2067, 0.6142], ["O", "8f", 0.1847, 0.4446, 0.9284]], "relaxed_in": "r²SCAN", "starting_structure": "a calculated one from the Alexandria database"}, "values": {"electron_frohlich_coupling": null, "electron_polaron_binding_meV": null, "electron_polaron_mass_m_e": null, "hole_frohlich_coupling": null, "hole_polaron_binding_meV": null, "hole_polaron_mass_m_e": null, "mean_longitudinal_polar_phonon_meV": null}, "ground_state": {"method": "r²SCAN", "program": "dft", "energy_above_hull_meV_per_atom": 80, "magnetic_order": "none"}, "notes_on_the_results": {"notes": ["A vibration at Γ is imaginary, at 109i cm⁻¹, so the crystal would distort. That vibration's kinetic energy is 46% Bi and 39% O. The model can't be solved with that vibration. ε∞, which doesn't depend on the vibrations, is 4.94.", "The remaining notes are on the crystal's structure and ground state.", "Without spin–orbit coupling, a wide gap in r²SCAN of an oxide of Bi is typically within about 10% of the measured edge of absorption."]}, "run_times": {"this_property": ["r²SCAN DFPT Γ-point phonons, permittivity and Born charges with their ground state (16 atoms, 84 k-points, further k-points of its own for the field's response): 65 s on 16 vCPUs (Intel Xeon).", "r²SCAN single point with band energies, 2 runs (16 atoms, 45 k-points): 16 s (bands at 105 k-points) and 31 s (bands at 197 k-points) on 16 vCPUs (Intel Xeon).", "r²SCAN single point with band energies (16 atoms, 45 k-points, bands at 1 k-point): 14 s on 4 vCPUs (Intel Xeon).", "Together these used 31 vCPU-minutes."]}}